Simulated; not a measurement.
{"formula": "Bi2ZnFeO6", "space_group": "R3", "property": "magnetocrystalline anisotropy and orbital moments", "method": {"name": "r²SCAN with spin–orbit coupling, in the projected form, by second variation", "program": "dft", "known_error": "On insulators with first-row d³ or high-spin d⁵ ions in our tests, it missed the measured anisotropy by up to 0.35 meV per magnetic atom. On eight of those in the DFT code, second variation missed by up to 0.13 meV, which was half of that crystal's measured value, and gave the wrong sign for one with a tiny anisotropy. r²SCAN has no unique form for spins that can tilt. On 60 random magnets with small cells, in the DFT code but with older PAW data and coarser k-meshes, the spin–orbit part in its multicollinear form, which we trust less, differed from the projected form's by a median of 21%, and had the other sign for 6. In the projected form, second variation came within 10% of self-consistent runs for 56 of the 58 of those that had both."}, "notes": ["These values belong to the calculated collinear order, which may well not be the real one, and another order would have others.", "With so heavy an element, second variation can be a third off a self-consistent result.", "The anisotropy is for 0 K, and includes the dipolar energy. We haven't tested the orbital moments against measurements.", "An element's sites are numbered as they come in the structure.", "The remaining notes are on the crystal's structure and ground state.", "In our tests on oxides, the gap in r²SCAN with a U missed measured ones by 0.5 eV on average, and was about as often too wide as too narrow.", "r²SCAN+U can choose the wrong magnetic order, or give one to a crystal that really has none."], "caution": "The crystal's structure or ground state is in some doubt; see the notes after the results.", "structure": {"cell": {"a": 5.564, "c": 14.193}, "sites": [["Bi", "3a", 0, 0, 0], ["Bi", "3a", 0, 0, 0.4926], ["Zn", "3a", 0, 0, 0.2193], ["Fe", "3a", 0, 0, 0.7141], ["O", "9b", 0.0723, 0.7097, 0.2794], ["O", "9b", 0.0902, 0.3484, 0.7766]], "relaxed_in": "r²SCAN+U (U = 2.5 eV on Fe)", "starting_structure": "a calculated one from the Alexandria database"}, "values": {"anisotropy_constant_MJ_per_m3": 0.26, "anisotropy_energy_meV_per_magnetic_atom": 0.21, "easy_axis": "[0.17 1 0]", "hard_axis": "[−0.59 −0.21 1]", "direction_is_clear_of_the_known_error": false, "orbital_moments_μB": {"spins along [0.17 1 0]": {"Bi1": -0.003, "Fe": 0.017}, "spins along [1 0.36 0.07]": {"Bi1": -0.003, "Fe": 0.016}}}, "ground_state": {"method": "r²SCAN+U", "program": "dft", "energy_above_hull_meV_per_atom": 88, "magnetic_order": "antiferromagnetic", "kind_of_order_is_decided_in_this_method": false}, "notes_on_the_results": {"notes": ["In the calculated order, spins are opposed in 2/3 of the Fe–Fe pairs at 5.56 Å and in 1/3 at 5.72 Å. The real crystal's pattern can be another.", "Spin–orbit coupling is added to the collinear state by second variation. In r²SCAN the spin moments within atomic spheres are Bi1 ±0.08; Fe ±3.77; O1 ±0.23 and ±0.08; O2 ±0.19 and ±0.09 μB. This calculation leaves out the U, so its moments and gap differ from the ground state's. Without spin–orbit coupling, and on a rough k-mesh, the gap is about 0.2 eV.", "The easiest direction comes out as [0.17 1 0]. Spins along [1 0.36 0.07] cost 0.207 meV per magnetic atom more, and along [−0.59 −0.21 1], the hardest, 0.528. The barrier between the first two is K = 0.262 MJ/m³, to within about 0.002 from the k-points and their smearing. In our tests on insulators semilocal functionals have missed by as much as this K, so which direction is easiest is in some doubt. The order has less symmetry than the crystal, and this is for the domain whose spins are reversed by the shortest step along [110] and kept by that along b.", "In meV per magnetic atom, the energy along [1 0.36 0.07] less that along [0.17 1 0] is made of +0.137 from spin–orbit coupling in second variation and +0.070 from the dipolar fields between the atoms (without a sample's shape). Half the change in each element's spin–orbit energy is Bi +0.113, Zn +0.001, Fe +0.008, O +0.018. That splits what two elements cause together equally between them, and would add up to the first part if second order were exact.", "Orbital moments are means over a site's atoms, projected on orthogonalised (Löwdin) atomic orbitals, in second variation, and positive where parallel to the atom's spin.", "The dipolar part is summed over the spin density of the run without spin–orbit coupling. It leaves out each atom's field on itself, taking an atom to be all the points that lie nearest to it.", "In its projected form, r²SCAN sees the spin density only along the direction that is being tested, so a tilt of the spins away from that direction has no exchange field.", "The finest k-mesh has 600 points, with a smearing of 0.05 eV. The directions are compared by their free energies at that smearing. The PAW data and the cutoff, of 594 eV, are the defaults of the DFT code.", "The remaining notes are on the crystal's structure and ground state.", "The magnetic order is undecided, since the states that were compared may fill their orbitals differently.", "In its magnetic order, a distortion strains the crystal by up to 0.5% and shifts atoms by up to 0.02 Å, which is averaged out in the structure that is given."]}, "run_times": {"this_property": ["r²SCAN single point (20 atoms, 75 k-points, spin-polarised): 62 s on 8 vCPUs (Intel Xeon).", "NumPy and SciPy, dipolar sum over the spin density: 13 s on 8 vCPUs (Intel Xeon).", "r²SCAN single point with force-theorem magnetic anisotropy, continued from the converged state (20 atoms, 75 k-points, 600-point k-mesh for the non-self-consistent bands, spin-polarised): 13 min on 8 vCPUs (Intel Xeon).", "Together these used 1.9 vCPU-hours."]}}